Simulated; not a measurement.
{"formula": "MgZnGa", "space_group": "P-6m2", "property": "Bader charges", "method": {"name": "r²SCAN, with Bader's analysis of the density", "program": "our DFT code", "known_error": "In our tests on over 100 crystals, our DFT code's and VASP's mean charges of an element differed by 0.01 e in the median, and by about 0.3 e at most, in perchlorates, where our DFT code's match a calculation with all the electrons."}, "notes": ["A Bader charge is not an oxidation state: in a salt it's usually smaller, and in an alloy it also counts how the atoms share the space.", "Our own script averages the atoms' charges, and gives any maximum of the density on a bond between two like atoms of a non-metal or metalloid to those atoms.", "Electrons between the atoms, as in an electride, count as an atom's unless the density has a maximum there."], "values": {"mean_charges_e": {"Mg": 1.59, "Zn": -0.64, "Ga": -0.94}, "mean_basin_volumes_Å3": {"Mg": 6.5, "Zn": 21.2, "Ga": 24.6}}, "structure": {"cell": {"a": 4.301, "c": 3.266}, "sites": [["Mg", "1a", 0, 0, 0], ["Zn", "1d", "1/3", "2/3", 0.5], ["Ga", "1f", "2/3", "1/3", 0.5]], "relaxed_in": "r²SCAN", "starting_structure": "a calculated one from the Alexandria database"}, "ground_state": {"method": "r²SCAN", "program": "our DFT code", "energy_above_hull_meV_per_atom": 46, "magnetic_order": "none"}, "notes_on_the_results": {"notes": ["The remaining notes are on the crystal's structure and ground state.", "Another structure of this formula, one from Alexandria in space group C2/m, lies 7 meV per atom below the crystal."]}, "run_times": {"this_property": ["Our DFT code, r²SCAN single point with Bader charges (3 atoms, 4,725 k-points): 7 s on 4 vCPUs (AMD EPYC)."]}}